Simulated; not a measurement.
{"formula": "AgAuTeSe3", "space_group": "P2_1/m", "property": "orbital make-up of the electronic states", "method": {"name": "r²SCAN+rVV10, with Löwdin's projections of the states", "program": "our DFT code", "known_error": "In our tests on 61 crystals, our DFT code and VASP agreed within 0.05 eV on a centre and 1 point on a share nine times in ten, but another choice of orbitals often changes a share by 10 to 60% of itself, and typically moves a centre by 0.1 eV, or by 0.3 for an early metal's d and 0.7 for a metal's p."}, "notes": ["Our DFT code projects the states on free atoms' orbitals, made orthogonal by Löwdin's method, and our own script averages over energy, so counts and shares are approximate.", "A shell's centre is the mean energy of the middle 80% of its filled states, over all its element's atoms, and its marks are the means around their 10% and 90% points. Its count includes its share of the bonds, so a formally empty shell has one too.", "Energies are from the Fermi level, and states are counted down to −12 eV, or −17 for Te 5s, Te 5p and Se 4p. A shell may have gaps between its marks, so its centre is a mean and needn't be a level. Weight in a distant band can pull a mark far out, and the centre too.", "Densities of states are of both spins, and are converged to about 5%, except beside narrow peaks and in dips. Those at the Fermi level are averaged over about 0.1 eV, so beside a steep edge they take in its tail.", "The rest of the states lies in shells that aren't named, such as most elements' outer s, or in no orbital, as between the atoms. Most metals' empty p shells aren't projected on, so their neighbours' counts and shares take in part of that weight.", "These states are calculated without spin–orbit coupling, which would split Au 5d, Se 4p and Te 5p.", "The remaining notes are on the crystal's structure and ground state.", "r²SCAN+rVV10 puts Cu's and Ag's filled d levels too high, so such a compound's gap is typically 0.6 to 1.1 eV too narrow, and can close."], "structure": {"cell": {"a": 4.437, "b": 7.856, "c": 8.646, "beta": 96.69}, "sites": [["Ag", "2e", 0.4893, 0.25, 0.6482], ["Au", "2a", 0, 0, 0], ["Te", "2e", 0.3828, 0.25, 0.9502], ["Se", "2e", 0.3977, 0.25, 0.35], ["Se", "4f", 0.0628, 0.0102, 0.2923]], "relaxed_in": "r²SCAN+rVV10", "starting_structure": "a calculated one, made by putting other elements into a structure from the Materials Project or the Crystallography Open Database and relaxing it with the learned potential PET-OMat"}, "values": {"filled_shells": {"Ag 4d": {"electrons_per_atom": 9.8, "centre_eV": -4.06, "lower_mark_eV": -5.1, "upper_mark_eV": -2.7}, "Au 5d": {"electrons_per_atom": 9.4, "centre_eV": -5.1, "lower_mark_eV": -6.5, "upper_mark_eV": -3.4}, "Te 5s": {"electrons_per_atom": 1.9, "centre_eV": -11.56, "lower_mark_eV": -12.5, "upper_mark_eV": -6.3}, "Te 5p": {"electrons_per_atom": 4.3, "centre_eV": -3.11, "lower_mark_eV": -6.3, "upper_mark_eV": -0.9}, "Se 4p": {"electrons_per_atom": 4.3, "centre_eV": -3.71, "lower_mark_eV": -7.0, "upper_mark_eV": -1.1}}, "states_at_the_fermi_level_per_eV_per_atom": 0.023, "mean_states_per_eV_per_atom_in_ranges_from_the_fermi_level": {"−1.5 to 0 eV": 0.47, "−0.3 to 0 eV": 0.036, "0 to 0.3 eV": 0.037, "0 to 1.5 eV": 0.27}, "shares_at_the_fermi_level_percent": {"Se 4p": 51, "Te 5p": 23, "Au 5d": 10, "Ag 4d": 7, "the rest": 8}, "states_at_the_fermi_level_per_eV_per_atom_of_its_element": {"Ag 4d": 0.01, "Au 5d": 0.013, "Te 5s": 0.0, "Te 5p": 0.032, "Se 4p": 0.024}}, "ground_state": {"method": "r²SCAN+rVV10", "program": "our DFT code", "energy_above_hull_meV_per_atom": 36, "magnetic_order": "none"}, "notes_on_the_results": {"notes": ["Within 1.5 eV of the Fermi level the density of states, per eV and atom and averaged over about 0.1 eV, is highest (0.85) at −1.15 eV. Within 1.5 eV of the Fermi level it is lowest (0.017) at +0.05 eV."]}, "run_times": {"this_property": ["Our DFT code, r²SCAN+rVV10 single point with density of states (12 atoms, 160 k-points, 1,080-point k-mesh for the density of states): 59 s on 16 vCPUs (AMD EPYC)."]}}